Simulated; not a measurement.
{"formula": "La5GeSe4", "space_group": "I4/m", "property": "optical response and colour of a metal", "method": {"name": "r²SCAN+rVV10", "program": "dft", "known_error": "In our tests on 21 metals, its reflectance near 633 nm missed the measured one by 4 percentage points in the median, but by 19 to 28 in copper, TiN and AuAl₂, and in an earlier test by 38 in VN."}, "notes": ["The spectrum is that of independent particles, without local fields or spin–orbit coupling. The free electrons' damping isn't calculated, but taken as 0.1 eV. The transitions between bands are smeared by 0.1 eV, and their lifetimes, which would smooth peaks and dips, are left out.", "A reflectance is a flat surface's at normal incidence, and the colour is that of its mirror reflection in daylight. They and ε are means over polarisations. The film is free-standing and has that mean ε, and the sunlight is AM1.5G. The sphere is far smaller than the wavelength, and a value for a range is a mean over photon energy.", "r²SCAN+rVV10 misplaces the f levels of La, so the transitions from or to them are unreliable.", "The lowest plasmon is taken as the first energy at which ε₁ rises through zero with an ε₂ under 2, or under 5 if that zero is sharp. The strongest peak of energy loss can lie far higher."], "structure": {"cell": {"a": 9.687, "c": 6.114}, "sites": [["La", "2a", 0, 0, 0], ["La", "8h", 0.2052, 0.4013, 0], ["Ge", "2b", 0, 0, 0.5], ["Se", "8h", 0.0994, 0.6987, 0]], "relaxed_in": "r²SCAN+rVV10", "starting_structure": "a calculated one from the Alexandria database"}, "values": {"unscreened_plasma_energy_of_free_electrons_eV": 4.18, "least_unscreened_plasma_energy_over_polarisations_eV": 4.03, "polarisation_of_plasmon_and_onset": "none, as they are those of the mean ε", "lowest_plasmon_eV": 1.38, "interband_onset_eV": null, "width_of_clear_window_above_plasmon_eV": 0.0, "reflectance_percent": {"450 nm": 24, "550 nm": 25, "633 nm": 27, "650 nm": 28}, "permittivity_at_633_nm": {"ε1": 2.5, "ε2": 5.8}, "interband_ε2": {"0.5 eV": 11, "0.75 eV": 3.2, "1 eV": 1.6, "1.25 eV": 1.4, "1.5 eV": 3.2, "2 eV": 5.5, "3 eV": 5.0, "5 eV": 7.6}, "colour_CIELAB": {"L*": 57, "a*": 1, "b*": 2, "C*": 2}, "sunlight_absorbed_by_an_opaque_piece_percent": 58, "daylight_through_a_10_nm_film_percent": 58, "width_of_hyperbolic_range_eV": 0.0, "absorption_of_a_small_sphere_in_water_um2_per_um3": {"400 to 700 nm": 18, "700 to 1350 nm": 19}, "mean_interband_ε2_from_800_to_2500_nm": 3.0}, "ground_state": {"method": "r²SCAN+rVV10", "program": "dft", "energy_above_hull_meV_per_atom": 1, "magnetic_order": "none"}, "notes_on_the_results": {"notes": ["The free electrons' plasma energy is 4.18 eV (4.0 across c and 4.5 along c). With the transitions between bands, the lowest plasmon lies at 1.38 eV, where the mean ε₁ rises through zero and ε₂, with the free electrons' part, is 2.8. With such a loss a zero counts only if its width is under a fifth of its energy, and this one's width is 0.26 eV, which depends on the assumed damping. By axis, the lowest plasmons are: 1.40 eV across c and 1.35 eV along c.", "Up to 8 eV, the mean ε₂ of the transitions between bands has local peaks of 6.0 at 1.8 eV and 10 at 5.4 eV. It is already over 1 at 0.3 eV, the lowest energy that is looked at, so no onset is given. It is over 1 at the plasmon, so no clear window, in which it would stay under 1, opens there.", "At 633 nm, depending on the polarisation, it reflects 25% across c and 30% along c, a contrast of 5 points.", "Between 0.5 and 5 eV, a small sphere of it in water absorbs with its most prominent peak at 1.25 eV, where its cross-section for each volume is 57 μm² per μm³ and ε is −3.8 + 2.1i for the polarisation that absorbs most. The sphere's plasmon needs ε₁ near −3.5 and a small ε₂.", "From 6.77 eV to 7.08 eV, ε₁ is negative for one polarisation and positive for another, and that is the widest of several such stretches. But to count as hyperbolic it has to be larger in size than ε₂ in both, and no such range is 0.05 eV wide. Within that stretch it comes nearest at 6.96 eV, where ε is 0.24 + 6.4i across c and −0.19 + 6.4i along c."]}, "run_times": {"this_property": ["r²SCAN+rVV10 single point with independent-particle optics (10 atoms, 256 k-points, 128-point k-mesh for the optics, 207 bands, k·p interpolation between the k-points): 36 s on 16 vCPUs (AMD EPYC)."]}}